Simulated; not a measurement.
{"property": "adsorption energy", "adsorbate": "F", "adsorbate_name": "fluorine atom", "adsorbate_formula": "F", "surface": "bare Al(111)", "series": ["Adsorption of single atoms on bare Al(111), changing the element", "Adsorption of the radicals CH3, NH2, OH and F on bare Al(111), changing the element", "Adsorption of F on the close-packed faces of bare metals, changing the metal"], "definition": "The energy of the slab with one adsorbate, less those of the relaxed clean slab and the free adsorbate, so that a negative one means binding. It has no zero-point, thermal or spin–orbit term.", "method": "Plane-wave PAW DFT, with a dipole correction and Gaussian smearing of 0.2 eV, extrapolated to none. r²SCAN+rVV10 relaxed the slabs at a cutoff of 570 eV with a shifted 2×2 mesh, and their energies are single points with a Γ-centred 3×3 mesh. rev-vdW-DF2, vdW-DF2 and RPBE each relaxed the lowest structure and its references again, with no search of its own (so a looser form may be lower in it) and with the slab scaled to its own lattice, at 510 eV (570 for vdW-DF2). The free adsorbate is in a box, at Γ with 0.01 eV of smearing. The DFT code's cutoffs are the middle of a smooth edge, and its single points have its search for lower electronic states. The slab's runs have no spin, and that with the adsorbate was tested for a magnetic state.", "slab": "The slab was cut from the bulk crystal, with 4 atomic layers. The lowest 2 are held at the bulk's places. Its cell has 64 Al, and one adsorbate on one side, which is 0.91 per nm².", "search": "The learned potential PET-MAD with D3 and another learned potential proposed poses from 128 starts and 8 further moves. DFT took a few steps in 4 trials, and went on to relax 2. The search didn't look for reactions with the surface or for sites beneath it, which may lie lower. Starts were put in contact, so a barrier may lie between the gas and a structure here.", "known_errors": "Against 21 measured energies of atoms, CH₃, CO and NO on late transition metals, most at a higher coverage than ours, r²SCAN+rVV10 failed our check. It missed them by 0.55 eV on average (23% of their mean), always binding too strongly, and changes between like cases by 0.14 eV (38%). The other methods' errors in the energies were 20% in rev-vdW-DF2, 8% in vdW-DF2 and 8% in RPBE. For CO and NO alone r²SCAN+rVV10's error was 51%, and it put CO on another site on 4 of 5 metals where it is measured on top. None of those adsorbates had F. Against the RPA on its own structures, on Cu, Ru, Mo and TiN, r²SCAN+rVV10 bound molecules more strongly by 0.42 eV on average (44%, in 38 cases), and atoms and radicals by 0.45 eV (12%, in 17). rev-vdW-DF2 did so by 21% and 13%. In 70 random cases, two searches that were at least as thorough as this one differed by over 0.05 eV in five (by up to 1.2 eV, or about 50%), and in a sixth only one of them found a minimum with the molecule whole. So a lower structure is missed in a few per cent or more. In 25 cases, 1.3 to 2 times the area moved the energy by 0.02 eV on average (1%), and 0.19 at most. On ten metallic faces two more held layers moved CO's and O's energies by 0.06 eV on average (2%), and by 0.13 at most.", "adsorption_energy_eV": {"r²SCAN+rVV10": -5.12, "rev-vdW-DF2": -5.35, "vdW-DF2": -5.35, "RPBE": -4.95}, "agreement": "The 4 functionals agree on the sign. They span 0.40 eV, or 8% of r²SCAN+rVV10's value.", "the_same_from_half_of_F2_eV": {"r²SCAN+rVV10": -4.26, "rev-vdW-DF2": -4.17, "vdW-DF2": -4.43, "RPBE": -3.97}, "in_r²SCAN+rVV10": {"geometry": {"about": "A bond here is a distance within 0.4 Å of the sum of two covalent radii, or 0.3 Å with H.", "binding": "It is bonded to 1 Al of the surface.", "bonds_to_the_surface": {"adsorbate F to surface Al": {"ang": [1.69], "bond_index_ICOBI": [0.56]}}, "height_of_its_lowest_F_over_the_outermost_Al_ang": 2.06, "largest_move_in_the_slab_but_for_H_ang": {"Al": 0.38}, "shortest_distance_to_its_periodic_images_ang": 11.28}, "parts_of_the_energy_eV": {"straining_the_slab": 0.17, "joining_the_two_in_those_shapes": -5.29}, "rVV10's_term_within_the_whole_eV": -0.03, "bader_charges_e": {"warning": "Some basins in these runs were ill defined or lay off the nuclei, so these charges are less sure than usual.", "net_on_the_adsorbate's_atoms": -0.91, "at_its_closest_bonds_before_and_after": {"surface Al": [0.01, 1.06]}}, "work_function_clean_and_covered_eV": [4.17, 4.56], "moments_muB": {"free_adsorbate": 1.0, "clean_slab": 0.0, "slab_with_the_adsorbate": 0.0, "of_which_on_the_adsorbate_by_hirshfeld": 0.0}, "vibrations": {"about": "Harmonic and unscaled. The slab is fixed but for atoms bonded to the adsorbate (unless 6.5 or more times as heavy as their partner), so some modes are partly the slab's. The zero-point change is with all of it fixed. The adsorbed list has only modes with over 12% of their kinetic energy on the adsorbate. Modes against the surface are rough, and those under 100 cm⁻¹ aren't listed.", "adsorbed_per_cm": [737], "change_of_zero_point_energy_on_adsorption_eV": 0.05}, "other_relaxed_structures": [{"binding": "It is bonded to 2 Al of the surface.", "closest_bonds": ["adsorbate F to surface Al, 1.90 Å", "adsorbate F to surface Al, 1.90 Å"], "energy_from_the_same_zero_eV": -4.96}], "structure": {"about": "In Å, from the slab's nearest atom, with z along the outward normal.", "cell_ang": [[11.281, 0.0, 0.0], [-5.641, 9.77, 0.0], [0.0, 0.0, 24.0]], "adsorbate": ["F 0.00 0.00 1.68"], "nearest_atoms_of_the_slab": ["Al 0.00 0.00 0.00", "Al 1.42 -2.45 -0.42", "Al 2.83 0.00 -0.42", "Al -2.84 -0.01 -0.42", "Al -1.41 2.46 -0.42", "Al -1.42 -2.45 -0.43", "Al 1.41 2.46 -0.43", "Al -1.38 0.80 -2.69", "Al 0.01 -1.60 -2.70", "Al 1.39 0.79 -2.70"]}}, "as_the_other_functionals_relaxed_it": {"rev-vdW-DF2": {"lattice_longer_by_percent": 1.3, "bond_from_its_F_to_Al_ang": 1.7}, "vdW-DF2": {"lattice_longer_by_percent": 2.6, "bond_from_its_F_to_Al_ang": 1.7}, "RPBE": {"lattice_longer_by_percent": 1.9, "bond_from_its_F_to_Al_ang": 1.71}}, "orbital_levels_from_the_vacuum_eV": {"about": "An empty level within 1.2 eV of the vacuum is left out.", "r²SCAN+rVV10": {"free_adsorbate": {"highest_filled": -10.74, "lowest_empty": -8.07}}}, "runs_below": "They are those on the slab with its adsorbate, and any that ran out of memory. The references' had like inputs, and are left out with their warnings. The first steps were stopped after six on purpose, which the DFT code can call a failure.", "run_times": ["relaxations with a learned potential, and not DFT (65 atoms): 3 s on one shared H100.", "search for poses with the learned potential PET-MAD-S 1.6.0 and D3 (65 atoms): 501 s on 16 vCPUs (AMD EPYC).", "r²SCAN+rVV10 first steps from several poses in the DFT code (65 atoms): 296 s on 8 vCPUs (Intel Xeon).", "r²SCAN+rVV10 forces at displaced structures, for vibrations, in the DFT code (65 atoms): 298 s on 8 vCPUs (AMD EPYC).", "r²SCAN+rVV10 single point, 2 runs (65 atoms): 53 to 290 s each on 8 vCPUs (AMD EPYC).", "rev-vdW-DF2 relaxation (65 atoms): 37 s on 8 vCPUs (AMD EPYC).", "rev-vdW-DF2 single point (65 atoms): 33 s on 8 vCPUs (AMD EPYC).", "vdW-DF2 relaxation (65 atoms): 52 s on 8 vCPUs (AMD EPYC).", "vdW-DF2 single point (65 atoms): 30 s on 8 vCPUs (AMD EPYC).", "RPBE relaxation (65 atoms): 47 s on 8 vCPUs (AMD EPYC).", "RPBE single point (65 atoms): 22 s on 8 vCPUs (AMD EPYC)."]}